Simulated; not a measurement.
{"formula": "RbFeSbF6", "space_group": "P1", "property": "magnetic ground state among collinear orders", "method": {"name": "r²SCAN+U (U = 2.5 eV on Fe)", "program": "dft", "known_error": "On oxides and halides with a U in our tests, it told rightly whether a magnet has a net moment or is an antiferromagnet in 158 of 184, missed measured ordered moments by 0.3 μB on average, and gave an order to 10 of 11 that really have none. Its competing phases and elements may have used any of our builds. Put on one zero, their energies agreed within 0.13 meV per atom in nine of ten, but about one magnetic run in fifty ended in another state."}, "notes": ["The moments are spins alone, and a site's is that within a sphere whose radius is about 0.4 of its atom's shortest bond.", "A label such as F1 counts that element's sites, in the structure's order.", "The values with spin–orbit coupling rest on a further run, with no atom moved and the spins started along c. All the others leave it out.", "In our tests on five chlorides and bromides, the gap in r²SCAN with a U was up to 1.5 eV too narrow. We have tested no fluoride, whose gap may be several eV too narrow."], "caution": "Some of these results are doubtful; see the notes after them.", "values": {"magnetic_order": "ferromagnetic", "kind_of_order_is_decided_in_this_method": false, "net_moment_μB_per_formula_unit": 4.0, "magnetisation_T": 0.3, "site_moments_μB": {"Fe": 3.36, "F1": 0.06}, "with_spin_orbit": {"sizes_of_spin_moments_μB": {"Fe": 3.36}, "net_spin_moment_μB_per_formula_unit": 4.0}, "without_it_on_the_same_k_points": {"sizes_of_spin_moments_μB": {"Fe": 3.36}, "net_spin_moment_μB_per_formula_unit": 4.0}, "list_of_orders": [{"order": "spins opposed in none of the Fe–Fe pairs at 5.32 Å, none at 5.47 Å and all at 5.80 Å", "energy_meV_per_magnetic_atom": -0.2}, {"order": "spins opposed in all of the Fe–Fe pairs at 5.32 Å, none at 5.47 Å and all at 5.80 Å", "energy_meV_per_magnetic_atom": -0.2}, {"order": "spins opposed in all of the Fe–Fe pairs at 5.32 Å, none at 5.47 Å and none at 5.80 Å", "energy_meV_per_magnetic_atom": 0.0}, {"order": "parallel spins", "energy_meV_per_magnetic_atom": 0}]}, "structure": {"cell": {"a": 5.32, "b": 5.471, "c": 6.068, "alpha": 60.04, "beta": 88.48, "gamma": 89.01}, "sites": [["Rb", "1a", 0, 0, 0], ["Fe", "1a", 0.5574, 0.3675, 0.3028], ["Sb", "1a", 0.4984, 0.6725, 0.6369], ["F", "1a", 0.2908, 0.3634, 0.1007], ["F", "1a", 0.3705, 0.0394, 0.639], ["F", "1a", 0.4509, 0.7721, 0.2404], ["F", "1a", 0.7718, 0.431, 0.5485], ["F", "1a", 0.7563, 0.973, 0.4372], ["F", "1a", 0.7433, 0.5879, 0.9242]], "relaxed_in": "r²SCAN+U (U = 2.5 eV on Fe)", "starting_structure": "a calculated one from the Alexandria database"}, "ground_state": {"method": "r²SCAN+U", "program": "dft", "energy_above_hull_meV_per_atom": 84}, "notes_on_the_results": {"notes": ["By their coarse meshes of k-points, the list's energies can be several meV off.", "The lowest orders that were compared lie within 1 meV per magnetic atom of each other, so in this method the crystal would order only below about 10 K, if at all, unless other pairs of spins couple more strongly.", "The crystal's relaxation moved far from the starting structure.", "The magnetic order is undecided, since the lowest states are too close to rank with confidence. One of them has opposed spins and no net moment, and the values are for another.", "No state is clearly lower than this one, of those found from 13 collinear starts. The list's distances and energies, per Fe, are from rougher runs with fewer k-points, on the structure relaxed from parallel spins. With the full k-points, and relaxed only where that promised a gain, the best other state lies 0.2 meV per Fe lower. That is so slight that parallel spins are shown by convention. In the rougher runs, an opposed order at 0.0 meV per Fe has a gap in r²SCAN+U that is 0.06 eV wider than parallel spins'. The list leaves out further states, from 0.0 up.", "The electrons with a U may settle in several states, and this is the lowest that a search found in this cell."]}}